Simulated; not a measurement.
{"about": "The threshold displacement energy is the least kinetic energy that one atom of a crystal has to be given for a defect to be left behind. It decides which ions and electrons damage the crystal in plasma etching, ion implantation and electron microscopy, and it depends strongly on the direction of the kick.", "case": "N, bonded to 3 Si, in Si2N2O (sinoite structure), kicked in one direction (about 3° off [0 0 1], 63° from pointing at a bonded neighbour)", "series": ["Displacing N, bonded to 3 Si, in Si2N2O (sinoite structure), as the kick's direction (indexed in axes of about 8.9, 5.5 and 4.8 Å) changes", "Displacing an atom X, bonded to 3 A, in crystals A2X2Z of the sinoite structure, with the kick's direction fixed (about 3° off [0 0 1], 63° from pointing at a bonded neighbour), as the crystal changes"], "method": "Born–Oppenheimer molecular dynamics in r²SCAN, in VASP (plane waves to 400 eV, the PAW files Si_GW, N_GW_new, O_GW_new, the Γ point alone, no spin, and Gaussian smearing of 0.1 eV), in a cell of 200 atoms at the lattice constants of r²SCAN. One atom of the relaxed crystal is given the kick, and our own velocity Verlet integrator moves the atoms on VASP's forces. Friction on the half of the atoms that lie farthest from the kick stands in for the rest of the crystal. A trajectory ends once every atom is back on a site of its own element, though not necessarily its first one, or once the damage has stopped changing. What is left is then relaxed, and counts as damage if an atom is still out of place and the cell lies over 0.5 eV above the perfect one. The kick is raised in strides of 20%, or more while no atom gets far, and the first stride that leaves damage is halved. Where an atom first went over 1.8 bonds and came back, at under two thirds of the threshold, the kicks 9.5% on either side are tried too.", "limits": "The nuclei are classical and start at rest, with no thermal or zero-point motion, which would blur the threshold. The electrons stay in their lowest state without spin, so excited states and doping play no part. The cell as a whole is neutral, though a vacancy and an interstitial in it can take opposite charges. Damage counts as lasting if it's still there at the end, however small the barrier to its healing, so much of it may not survive at room temperature. A stronger kick doesn't always leave more damage, and a narrow window of damage can be missed between the kicks that were tried, or below them.", "tests_of_the_method": "The cell's size, the friction and the rules for ending a trajectory were tested without DFT, on 180 thresholds in eight classical models of Si, diamond, SiC, GaN, CdTe, quartz and MgO, against longer runs in cells of about 4,000 atoms with no friction, and with the damage relaxed in both. Of the thresholds for any damage, 60% were the same and 86% within 20%, but 8% differed by over a factor of 1.5, and those for a vacancy and an interstitial did about as well. In the same models a search in steps of 9.5% found a lower window of damage in a tenth of the cases, a median 30% lower. The PAW files' errors at short range are from two free atoms' energy in r²SCAN, in VASP at 400 eV, less that with all electrons, in PySCF. Of 24 relaxed vacancy–interstitial pairs that were drawn at random (in Al2O3, AlN, GaAs, Ge, MgO, Si3N4, SiC, SiGe, SiO2), and run for 0.5 ps at about 250 K, 24 lasted. ", "lab_check": "In oxides this method missed its check against measurements. It sets r²SCAN's least threshold for a vacancy and an interstitial, over 10 to 16 directions, against one study's least threshold for each atom, as measured by irradiation with electrons: Al in Al2O3, 16.4 against 18 eV (−9%, Radiation Effects 74, 181 (1983)); O in Al2O3, 21.6 against 76 eV (−72%, Radiation Effects 74, 181 (1983)); O in MgO, 19.7 against 49 eV (−60%, J. Chem. Phys. 90, 807 (1989)). Other measurements for O in Al2O3 run from 40 to 90 eV. The median error is 60%, against a pass mark of 25%. Of the 3 pairs whose measured values differ by a factor of 1.5 or more, 3 are in the right order, against a mark of 80%, and the error in their log ratios is 81% of those ratios' size, against a mark of 50%. That is 3 of the 6 atoms that were planned, and the rest were left out for their cost and their little use in chips. Our damage may be among any element and has to last only a picosecond or less, whereas a measurement is put down to one element, and sees only defects that last far longer. The cause of the miss isn't known. These lowest pairs were each run for 0.5 ps at about 280 K and at 890 K. That of O in Al2O3 healed in one of its two runs, but the next lowest, at 23.7 eV, lasted, as did the other two.", "crystal_in_r²SCAN": {"name": "Si2N2O (sinoite structure)", "axes_in_which_directions_are_indexed_Å": {"a": [8.882, 0.0, 0.0], "b": [0.0, 5.493, 0.0], "c": [0.0, 0.0, 4.853]}, "volume_per_atom_Å³": 11.84, "masses_Da": {"Si": 28.08, "N": 14.01, "O": 16.0}, "shortest_distance_between_the_supercell's_images_Å": 14.3, "the_struck_atom's_bonds_Å": {"Si": [1.72, 1.72, 1.73]}, "the_struck_atom's_Bader_charge": -2.3, "mean_Bader_charges": {"Si": 3.12, "N": -2.3, "O": -1.63}}, "direction": {"name": "about 3° off [0 0 1], 63° from pointing at a bonded neighbour", "unit_vector": [-0.05, 0.014, 0.999], "atoms_near_its_line": [{"element": "Si", "ahead_Å": 0.69, "aside_Å": 1.58}, {"element": "Si", "ahead_Å": 0.79, "aside_Å": 1.54}, {"element": "N", "ahead_Å": 2.37, "aside_Å": 1.58}, {"element": "N", "ahead_Å": 2.44, "aside_Å": 1.34}, {"element": "Si", "ahead_Å": 3.19, "aside_Å": 0.28}, {"element": "N", "ahead_Å": 4.85, "aside_Å": 0.25}]}, "threshold_displacement_energy_in_r²SCAN": {"for_any_lasting_damage": {"eV": 59.0, "between_eV": [56.3, 61.6]}, "for_a_vacancy_and_an_interstitial": {"eV": 59.0, "between_eV": [56.3, 61.6]}, "about": "Each is the middle of the two kicks that it lies between. The second needs an empty site: one that is left over when as many sites as possible are each given an atom of their own, within 0.8 of their shortest bond, or 0.65 for an atom of another element that has a nearer site. In this open network, an atom with up to four neighbours also fills its first site while it keeps half of them, and has no bond to its own element. And a left-over site with up to four neighbours counts as empty only if the changes in all the atoms' coordination numbers, taken without sign and with 2 more for each bond between anions, add up to more than its own number of neighbours. Otherwise the network is taken to have only switched bonds. The second is usually sought up to three times the first, or 153 eV. The first also counts switched bonds and swapped atoms, if they cost over 0.5 eV. Either counts damage among any of the crystal's elements, and not only the struck one."}, "kicks_tried_in_r²SCAN": [{"kick_eV": 11.9, "outcome": "no damage: the crystal healed", "farthest_move_of_the_struck_atom_Å": 1.43, "most_kinetic_energy_of_another_atom_eV": 0.7, "fs": 56, "steps": 38, "drift_in_energy_as_percent_of_the_kick": 0.5}, {"kick_eV": 14.3, "outcome": "no damage: the crystal healed", "farthest_move_of_the_struck_atom_Å": 1.59, "most_kinetic_energy_of_another_atom_eV": 1.1, "fs": 56, "steps": 42, "drift_in_energy_as_percent_of_the_kick": 0.4}, {"kick_eV": 17.2, "outcome": "no damage: the crystal healed", "farthest_move_of_the_struck_atom_Å": 1.77, "most_kinetic_energy_of_another_atom_eV": 1.4, "fs": 66, "steps": 47, "drift_in_energy_as_percent_of_the_kick": 0.5}, {"kick_eV": 20.6, "outcome": "no damage: the crystal healed", "farthest_move_of_the_struck_atom_Å": 1.91, "most_kinetic_energy_of_another_atom_eV": 2.7, "fs": 77, "steps": 54, "drift_in_energy_as_percent_of_the_kick": 0.6}, {"kick_eV": 24.8, "outcome": "no damage: the crystal healed", "farthest_move_of_the_struck_atom_Å": 2.01, "most_kinetic_energy_of_another_atom_eV": 4.9, "fs": 133, "steps": 85, "drift_in_energy_as_percent_of_the_kick": 1.2}, {"kick_eV": 29.7, "outcome": "no damage: the crystal healed", "farthest_move_of_the_struck_atom_Å": 2.09, "most_kinetic_energy_of_another_atom_eV": 7.9, "fs": 135, "steps": 87, "drift_in_energy_as_percent_of_the_kick": 0.6}, {"kick_eV": 35.7, "outcome": "no damage: the crystal healed", "farthest_move_of_the_struck_atom_Å": 2.16, "most_kinetic_energy_of_another_atom_eV": 11.6, "fs": 131, "steps": 88, "drift_in_energy_as_percent_of_the_kick": 0.2}, {"kick_eV": 42.8, "outcome": "no damage: the crystal healed", "farthest_move_of_the_struck_atom_Å": 2.23, "most_kinetic_energy_of_another_atom_eV": 16.1, "fs": 230, "steps": 131, "drift_in_energy_as_percent_of_the_kick": 0.1}, {"kick_eV": 51.4, "outcome": "no damage: the crystal healed", "farthest_move_of_the_struck_atom_Å": 2.4, "most_kinetic_energy_of_another_atom_eV": 21.7, "fs": 237, "steps": 152, "drift_in_energy_as_percent_of_the_kick": -0.1}, {"kick_eV": 56.3, "outcome": "no damage: the crystal healed", "farthest_move_of_the_struck_atom_Å": 3.02, "most_kinetic_energy_of_another_atom_eV": 24.9, "fs": 382, "steps": 209, "drift_in_energy_as_percent_of_the_kick": 0.1}, {"kick_eV": 61.6, "outcome": "damage (empty sites: 1 O; atoms between sites or sharing one: 1 N and 1 O)", "farthest_move_of_the_struck_atom_Å": 3.8, "most_kinetic_energy_of_another_atom_eV": 28.3, "stored_energy_eV": 7.96, "fs": 546, "steps": 253, "drift_in_energy_as_percent_of_the_kick": 0.0}], "course_of_the_weakest_damaging_kick_in_r²SCAN": {"kick_eV": 61.6, "columns": ["fs", "the struck atom's distance from its site, Å", "its kinetic energy, eV", "the cell's potential energy, eV"], "rows": [[2.32, 0.67, 57.33, 4.28], [3.5, 0.99, 54.33, 7.21], [5.12, 1.43, 49.75, 11.58], [7.69, 2.06, 32.77, 27.16], [11.58, 2.33, 10.27, 19.72], [17.21, 2.16, 8.14, 21.94], [25.85, 2.13, 6.4, 26.94], [39.23, 2.55, 3.76, 36.99], [57.89, 3.1, 2.2, 44.59], [87.37, 3.56, 0.4, 43.95], [129.7, 3.49, 0.66, 40.62], [195.41, 3.2, 0.13, 36.9], [293.65, 2.64, 0.39, 32.17], [437.34, 3.17, 0.03, 23.66]], "highest_potential_energy": {"eV": 46.98, "as_percent_of_the_kick": 76, "fs": 69.9, "the_struck_atom's_distance_from_its_site_Å": 3.39}, "most_kinetic_energy_of_another_atom": {"element": "Si", "eV": 28.29, "fs": 12.3}, "closest_approaches_Å": {"N–N": 1.2, "N–O": 2.01, "N–Si": 1.01, "O–O": 2.26, "O–Si": 1.43, "Si–Si": 2.04}, "error_of_the_PAW_files_for_two_free_atoms_that_close_as_percent_of_the_kick": {"N–N": 0.1, "N–Si": -0.6, "O–Si": 0.1}}, "what_it_leaves_in_r²SCAN": {"kick_eV": 61.6, "the_struck_atom_ends": "on another site of its own element, 3.1 Å from its start", "empty_sites": [{"element": "O", "from_the_struck_atom's_site_Å": 3.53}], "atoms_out_of_place": 2, "those_atoms": [{"atom": "another O (number 108)", "moved_Å": 1.79, "nearest_site": "N", "from_that_site_Å": 0.99, "from_the_nearest_empty_site_or_its_periodic_image_Å": 1.79, "neighbours_Å": [["Si", 1.62], ["Si", 1.63]]}, {"atom": "another N (number 7)", "moved_Å": 1.56, "nearest_site": "Si", "from_that_site_Å": 1.31, "from_the_nearest_empty_site_or_its_periodic_image_Å": 4.06, "neighbours_Å": [["N", 1.47], ["Si", 1.65], ["Si", 1.8]]}], "atoms_that_took_a_like_atom's_site": 2, "stored_energy_eV": 7.96, "stored_as_percent_of_the_kick": 13}, "energies_by_method": {"about": "Single points in VASP, without spin, on the r²SCAN structures from the kick of 61.6 eV, each less the perfect cell's energy in the same method. They show how far the methods agree on the energies behind the threshold, and aren't thresholds themselves.", "potential_energy_of_its_highest_frame": {"r²SCAN": {"eV": 46.97}, "PBEsol": {"eV": 43.33, "percent_over_r²SCAN": -7.8}, "RPBE": {"eV": 43.53, "percent_over_r²SCAN": -7.3}, "HSE06": {"eV": 47.69, "percent_over_r²SCAN": 1.5}, "with_other_settings": {"r²SCAN on four k-points": {"eV": 46.98, "percent_over_r²SCAN": 0.0}}, "the_methods_agree_on_its_sign": true}, "energy_stored_in_the_relaxed_damage": {"r²SCAN": {"eV": 7.96}, "PBEsol": {"eV": 7.26, "percent_over_r²SCAN": -8.8}, "RPBE": {"eV": 7.28, "percent_over_r²SCAN": -8.5}, "HSE06": {"eV": 7.9, "percent_over_r²SCAN": -0.7}, "with_other_settings": {"r²SCAN on four k-points": {"eV": 7.96, "percent_over_r²SCAN": 0.1}}, "the_methods_agree_on_its_sign": true}, "spin": "In r²SCAN, a start from parallel moments on the atoms around the damage finds no lower state with spin."}, "projectiles_from_r²SCAN's_threshold_for_any_damage": {"about": "The least energy with which each could hand a free atom of this element 59.0 eV, in one head-on collision. These aren't a real ion's thresholds: it loses energy on its way in and pushes on several atoms at once, but in a compound can hand on more by way of another element's atom.", "ions_eV": {"H": 236.0, "He": 85.3, "B": 60.0, "F": 60.4, "Ar": 76.7, "As": 111.0, "Xe": 169.0}, "electron_keV": 293.0}, "structures": {"about": "Lengths are in Å, positions are Cartesian, and atoms are counted from 0.", "primitive_cell": {"symbols": ["Si", "Si", "Si", "Si", "N", "N", "N", "N", "O", "O"], "cell": [[4.4412, -2.7465, 0.0], [4.4412, 2.7465, 0.0], [0.0, 0.0, 4.8528]], "positions": [[1.5688, -0.8306, 0.0012], [7.3137, 0.8306, 2.4276], [7.3137, -0.8306, 0.0012], [1.5688, 0.8306, 2.4276], [1.9322, -0.6825, 1.6759], [6.9502, 0.6825, 4.1023], [6.9502, -0.6825, 1.6759], [1.9322, 0.6825, 4.1023], [4.4412, 1.5741, 4.5989], [4.4412, -1.5741, 2.1725]]}, "struck_atom_of_the_primitive_cell": 4, "supercell_in_primitive_vectors": [[2, 0, 2], [-2, -1, 1], [2, -2, -2]], "struck_atom_of_the_supercell": {"number": 4, "starts_at": [-6.95, -0.683, 6.529]}, "supercell_after_the_kick_of_61.6_eV": {"symbols": ["Si", "Si", "Si", "Si", "N", "N", "N", "N", "O", "O", "Si", "Si", "Si", "Si", "N", "N", "N", "N", "O", "O", "Si", "Si", "Si", "Si", "N", "N", "N", "N", "O", "O", "Si", "Si", "Si", "Si", "N", "N", "N", "N", "O", "O", "Si", "Si", "Si", "Si", "N", "N", "N", "N", "O", "O", "Si", "Si", "Si", "Si", "N", "N", "N", "N", "O", "O", "Si", "Si", "Si", "Si", "N", "N", "N", "N", "O", "O", "Si", "Si", "Si", "Si", "N", "N", "N", "N", "O", "O", "Si", "Si", "Si", "Si", "N", "N", "N", "N", "O", "O", "Si", "Si", "Si", "Si", "N", "N", "N", "N", "O", "O", "Si", "Si", "Si", "Si", "N", "N", "N", "N", "O", "O", "Si", "Si", "Si", "Si", "N", "N", "N", "N", "O", "O", "Si", "Si", "Si", "Si", "N", "N", "N", "N", "O", "O", "Si", "Si", "Si", "Si", "N", "N", "N", "N", "O", "O", "Si", "Si", "Si", "Si", "N", "N", "N", "N", "O", "O", "Si", "Si", "Si", "Si", "N", "N", "N", "N", "O", "O", "Si", "Si", "Si", "Si", "N", "N", "N", "N", "O", "O", "Si", "Si", "Si", "Si", "N", "N", "N", "N", "O", "O", "Si", "Si", "Si", "Si", "N", "N", "N", "N", "O", "O", "Si", "Si", "Si", "Si", "N", "N", "N", "N", "O", "O"], "cell": [[8.8825, -5.4931, 9.7056], [-13.3237, 2.7465, 4.8528], [0.0, -10.9861, -9.7056]], "positions": [[-7.35, -0.83, 4.88], [-1.58, 0.83, 7.27], [-1.56, -0.84, 4.85], [-7.61, 0.5, 7.53], [-6.08, 2.31, 6.61], [-1.89, 0.68, 8.95], [-2.0, -0.68, 6.52], [-6.26, 1.43, 7.78], [-4.36, 1.61, 9.51], [-4.55, -1.58, 7.17], [-7.29, -6.22, -0.03], [-1.57, -4.66, 2.44], [-1.55, -6.31, 0.01], [-7.31, -4.65, 2.43], [-6.95, -6.15, 1.65], [-1.93, -4.8, 4.11], [-1.95, -6.16, 1.68], [-6.95, -4.83, 4.1], [-4.45, -3.92, 4.56], [-4.46, -7.16, 2.12], [-2.88, -3.6, 0.0], [2.83, -1.93, 2.42], [2.86, -3.57, -0.01], [-2.88, -1.92, 2.43], [-2.51, -3.43, 1.68], [2.56, -2.12, 4.11], [2.51, -3.44, 1.67], [-2.5, -2.07, 4.1], [0.01, -1.19, 4.62], [0.01, -4.32, 2.21], [-2.89, -3.57, 4.85], [2.87, -1.91, 7.3], [2.98, -3.66, 4.91], [-2.94, -1.91, 7.3], [-2.57, -3.42, 6.54], [2.53, -2.04, 8.98], [2.49, -3.42, 6.56], [-2.51, -2.06, 8.96], [0.01, -1.2, 9.48], [-0.03, -4.29, 7.06], [-2.9, -3.56, 9.71], [2.9, -1.9, 12.18], [2.88, -3.56, 9.74], [-2.91, -1.91, 12.13], [-2.53, -3.43, 11.38], [2.54, -2.04, 13.86], [2.53, -3.42, 11.43], [-2.54, -2.05, 13.81], [0.0, -1.19, 14.33], [0.01, -4.27, 11.95], [1.54, -0.83, 0.0], [7.49, 1.14, 2.4], [7.38, -0.8, 0.08], [1.56, 0.82, 2.44], [1.88, -0.7, 1.68], [7.17, 0.98, 4.09], [6.18, -3.59, 1.72], [1.96, 0.65, 4.1], [4.49, 1.55, 4.55], [4.39, -1.56, 2.06], [-2.85, -9.08, -4.87], [2.88, -7.41, -2.43], [2.91, -9.09, -4.86], [-2.78, -7.36, -2.44], [-2.52, -8.91, -3.18], [2.51, -7.56, -0.76], [2.53, -8.93, -3.19], [-2.45, -7.56, -0.76], [0.01, -6.66, -0.23], [-0.01, -9.84, -2.72], [-2.8, -9.06, 0.01], [2.89, -7.41, 2.43], [2.87, -9.07, -0.01], [-2.88, -7.42, 2.42], [-2.44, -8.91, 1.68], [2.52, -7.55, 4.11], [2.53, -8.92, 1.67], [-2.52, -7.55, 4.1], [0.0, -6.66, 4.6], [0.02, -9.84, 2.14], [-2.87, -9.07, 4.84], [2.88, -7.35, 7.3], [2.87, -9.06, 4.86], [-2.88, -7.41, 7.28], [-2.54, -8.93, 6.53], [2.54, -7.48, 8.99], [2.49, -8.84, 6.53], [-2.48, -7.56, 8.95], [0.01, -6.64, 9.45], [-0.04, -9.76, 6.97], [1.6, -6.33, -4.87], [7.31, -4.64, -2.39], [7.3, -6.26, -4.84], [1.59, -4.65, -2.43], [1.93, -6.17, -3.18], [6.94, -4.81, -0.71], [6.94, -6.14, -3.16], [1.93, -4.81, -0.76], [4.42, -3.89, -0.33], [4.44, -7.04, -2.68], [1.58, -6.32, 0.0], [7.2, -4.74, 2.48], [7.31, -6.34, 0.0], [1.58, -4.67, 2.44], [1.95, -6.18, 1.68], [6.66, -4.94, 4.12], [6.98, -6.26, 1.69], [1.98, -4.83, 4.1], [5.51, -2.53, 4.26], [4.46, -7.08, 2.18], [1.58, -6.32, 4.87], [7.28, -4.71, 7.26], [7.26, -6.39, 4.85], [1.53, -4.63, 7.31], [1.92, -6.14, 6.54], [6.94, -4.85, 8.94], [6.95, -6.24, 6.53], [1.91, -4.77, 8.99], [4.44, -3.92, 9.44], [4.45, -7.05, 7.02], [1.57, -6.28, 9.75], [7.31, -4.66, 12.12], [7.3, -6.34, 9.7], [1.58, -4.63, 12.21], [1.92, -6.14, 11.43], [6.97, -4.82, 13.8], [6.95, -6.19, 11.38], [1.95, -4.78, 13.9], [4.47, -3.93, 14.25], [4.44, -7.05, 11.9], [5.47, -3.97, 5.01], [11.78, -1.92, 7.28], [11.76, -3.58, 4.86], [6.0, -1.96, 7.14], [6.22, -3.57, 6.53], [11.42, -2.06, 8.96], [11.37, -3.43, 6.53], [6.41, -2.1, 8.84], [8.89, -1.19, 9.39], [8.84, -4.32, 7.0], [1.6, -11.86, -4.84], [7.28, -10.22, -2.55], [7.43, -11.64, -5.15], [1.56, -10.16, -2.43], [1.94, -11.68, -3.17], [6.91, -10.36, -0.86], [6.87, -11.7, -3.44], [1.91, -10.3, -0.75], [4.43, -9.43, -0.3], [4.43, -12.57, -2.7], [1.57, -11.81, 0.02], [7.31, -10.19, 2.39], [7.32, -11.85, -0.08], [1.59, -10.15, 2.42], [1.96, -11.67, 1.69], [6.94, -10.36, 4.07], [6.97, -11.7, 1.61], [1.91, -10.27, 4.1], [4.42, -9.46, 4.61], [4.47, -12.54, 2.2], [1.57, -11.78, 4.86], [7.36, -10.16, 7.28], [7.37, -11.84, 4.82], [1.53, -10.05, 7.28], [1.96, -11.52, 6.51], [6.96, -10.31, 8.95], [7.12, -11.69, 6.52], [1.85, -10.17, 8.96], [4.42, -9.42, 9.46], [4.61, -12.25, 6.99], [6.01, -9.11, -0.06], [11.72, -7.39, 2.43], [11.75, -9.07, 0.0], [6.02, -7.48, 2.41], [6.36, -8.98, 1.62], [11.35, -7.56, 4.11], [11.39, -8.92, 1.68], [6.38, -7.66, 4.08], [8.84, -6.58, 4.56], [8.88, -9.79, 2.18], [6.0, -9.15, 4.85], [11.76, -7.39, 7.29], [11.76, -9.06, 4.85], [6.0, -7.46, 7.28], [6.35, -8.97, 6.53], [11.36, -7.55, 8.96], [11.42, -8.91, 6.53], [6.36, -7.58, 8.96], [8.86, -6.69, 9.43], [8.91, -9.74, 7.03], [6.02, -14.57, -0.05], [11.74, -12.9, 2.42], [11.75, -14.57, 0.0], [6.04, -12.91, 2.4], [6.38, -14.42, 1.63], [11.43, -13.06, 4.1], [11.39, -14.42, 1.68], [6.42, -13.07, 4.08], [8.93, -12.18, 4.51], [8.88, -15.29, 2.18]]}}, "run_times": ["r²SCAN relaxation of the crystal's own cell in VASP (10 atoms): 422 s on 16 vCPUs (Intel Xeon).", "r²SCAN relaxation in VASP (200 atoms): 617 s on 32 vCPUs (Intel Xeon).", "a leg of a r²SCAN trajectory in VASP, 30 runs (200 atoms): 605 to 3,731 s each on 32 vCPUs (AMD EPYC, Intel Xeon).", "r²SCAN relaxation after a trajectory, in VASP (200 atoms): 4,293 s on 32 vCPUs (AMD EPYC).", "single points in VASP (r²SCAN, PBEsol, RPBE), 3 runs (200 atoms): 202 to 669 s each on 32 vCPUs (AMD EPYC).", "single point in VASP (r²SCAN), 4 runs (200 atoms): 266 to 1,592 s each on 32 vCPUs (AMD EPYC, Intel Xeon).", "single points in VASP (r²SCAN, HSE06), 3 runs (200 atoms): 1,570 to 3,467 s each on 32 vCPUs (AMD EPYC).", "r²SCAN single point in VASP, with Bader's charges by critic2 (200 atoms): 233 s on 32 vCPUs (AMD EPYC)."]}